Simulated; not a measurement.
{"formula": "Zr2S", "space_group": "Pnma", "property": "plasma frequency and Fermi velocity", "method": {"name": "r²SCAN", "program": "The DFT code and BoltzTraP2 26.3.1", "known_error": "In our tests on 28 metals, its plasma frequencies missed the measured ones by 13% in the median and were mostly too high, most of all in the magnets Fe and FeSn, at 1.7 and 2.6 times the measured."}, "notes": ["BoltzTraP2 interpolated the bands from 1008 irreducible k-points. The sums over the Fermi surface are at 300 K, without spin–orbit coupling. The plasma frequency is Drude's, unscreened. All electrons are taken to have one mean free path λ, which isn't calculated. Correlations that make electrons heavier are left out."], "caution": "The crystal's structure or ground state is in some doubt; see the notes after the results.", "structure": {"cell": {"a": 18.805, "b": 3.575, "c": 9.962}, "sites": [["Zr", "4c", 0.0139, 0.25, 0.1203], ["Zr", "4c", 0.1117, 0.25, 0.8413], ["Zr", "4c", 0.1569, 0.25, 0.5361], ["Zr", "4c", 0.265, 0.25, 0.2606], ["Zr", "4c", 0.3469, 0.25, 0.5925], ["Zr", "4c", 0.4689, 0.25, 0.882], ["S", "4c", 0.1266, 0.25, 0.2833], ["S", "4c", 0.2406, 0.25, 0.9754], ["S", "4c", 0.4255, 0.25, 0.1576]], "relaxed_in": "r²SCAN", "starting_structure": "a guess, made by putting other elements into another crystal's structure, and relaxing or resizing it with learned potentials"}, "values": {"plasma_frequency_eV": 2.09, "rms_fermi_velocity_1e5_m_per_s": 2.31, "resistivity_times_mean_free_path_1e-16_ohm_m2": 27.9, "lowest_plasma_frequency_eV": 1.68, "highest_plasma_frequency_eV": 2.47, "resistivity_times_mean_free_path_along_best_axis_1e-16_ohm_m2": 20.9, "resistivity_times_mean_free_path_along_worst_axis_1e-16_ohm_m2": 40.5}, "ground_state": {"method": "r²SCAN", "program": "dft", "energy_above_hull_meV_per_atom": 34, "magnetic_order": "none"}, "notes_on_the_results": {"notes": ["The plasma frequency is 2.47 eV along b, 2.06 along c and 1.68 along a, with a root mean square of 2.09. On their own k-mesh, these sums have 0.59 states per eV and atom at the Fermi level.", "The resistivity times λ is 20.9 × 10⁻¹⁶ Ω m² along b, 28.5 along c and 40.5 along a, with a harmonic mean of 27.9.", "The remaining notes are on the crystal's structure and ground state.", "The crystal lies 34 meV per atom above another structure of this formula, one from the Materials Project in space group Pnnm."]}, "run_times": {"this_property": ["r²SCAN single point with band energies, 10 runs (36 atoms, 84 k-points): from 31 s (bands at 32 k-points) to 3.2 min (bands at 320 k-points) on 16 vCPUs (Intel Xeon), summing to 20 min.", "BoltzTraP2, band interpolation and Boltzmann transport, 5 runs (36 atoms, 17 bands): from 2 s (32 irreducible k-points) to 8 s (1,008 irreducible k-points) on 4 vCPUs (AMD EPYC), summing to 19 s.", "Together these used 5.3 vCPU-hours."]}}